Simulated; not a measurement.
{"formula": "BaTe", "space_group": "P6_3/mmc", "property": "point defect", "of": {"defect": "I on Te's site"}, "method": {"name": "r²SCAN+rVV10 supercell at one k-point, searched from several starting structures in PBEsol, corrected for its size, and set against HSE06's band edges", "program": "VASP 6.6.1, with our DFT code for the band edges and the permittivity, and pydefect 0.10.1 for the correction"}, "notes": ["Charges from +1 to −1 were calculated, in a supercell of 48 atoms whose images lie 9.6 Å apart. There, at one mean-value k-point, away from Γ, VASP relaxed eleven defect structures with PBEsol, and then, with r²SCAN+rVV10, the best at each charge that the defect held. A relaxation stops, often at its first step in the second functional, once it is predicted to gain under 4 meV more in the first or 8 meV in the second, and that gain is counted. One that runs out of steps may have up to 50 meV left. The size correction (after Kumagai and Oba) uses a static permittivity of 9.3 to 13.2 by axis.", "Only the nearest neighbours are listed, so longer bonds may be left out.", "The remaining notes are on the crystal's structure and ground state.", "The gap in r²SCAN+rVV10 is typically 20 to 30% too narrow, by our tests."], "structure": {"cell": {"a": 4.803, "c": 8.586}, "sites": [["Ba", "2c", "1/3", "2/3", 0.25], ["Te", "2a", 0, 0, 0]], "relaxed_in": "r²SCAN+rVV10", "starting_structure": "a calculated one from the Alexandria database"}, "values": {"host_band_gap_eV": 2.01, "stable_charges": [1, 0], "transition_levels": [{"charges": "+1/0", "above_valence_band_eV": 1.87, "below_conduction_band_eV": 0.14}], "formation_energy_with_fermi_level_at_valence_band_top_eV": {"+1": -1.78, "0": 0.08, "-1": 2.11}, "formation_energy_with_fermi_level_in_mid_gap_eV": -0.78, "growth_for_these_energies": {"favours_the_defect": "most", "chemical_potentials_from_elements_at_0_K_eV": {"I": -2.96, "Te": -3.71}, "in_equilibrium_with": ["solid Ba₆Te₅I from Alexandria"]}, "unpaired_electrons": {"+1": 0, "0": 1}}, "ground_state": {"method": "r²SCAN+rVV10", "program": "our DFT code", "energy_above_hull_meV_per_atom": 79, "magnetic_order": "none"}, "notes_on_the_results": {"notes": ["Aligned by the mean electrostatic potential, HSE06's valence-band top lies 0.24 eV below r²SCAN+rVV10's, and its conduction-band bottom 0.24 eV above r²SCAN+rVV10's, whose gap is 1.53 eV with the supercell's settings. These values leave out spin–orbit coupling, which narrows the ground state's gap by 0.09 eV. Unless it is said below, a deep level stays put while those edges move, so its depth changes by that edge's shift.", "No negative state was found to be stable in the gap (though the crossing (0/−1) lies only 0.02 eV inside the conduction band).", "At a charge of +1, it has 6 Ba at 3.63 Å and 2 Te at 4.22 Å, where Te had 6 Ba at 3.51 Å and 2 Te at 4.29 Å. At a charge of 0, with one unpaired electron and 63% of the atoms' spin on eight Ba, it has 6 Ba at 3.60 to 3.64 Å and 2 Te at 4.21 to 4.24 Å, where Te had 6 Ba at 3.51 Å and 2 Te at 4.29 Å.", "Lower forms of this crystal don't count as competing phases. So where a listed phase is only such a form with defects in it, as judged by its atoms' distances to their neighbours, its energy is raised by this crystal's height above that form. That raises solid Ba₆Te₅I by 79 meV per atom, and it then stands for this crystal with as many defects.", "I₂ is taken as no richer than at 1000 K and 1 bar, and all else is at 0 K. With the Fermi level less than 1.78 eV above the valence-band top its energy is below zero, so it would form until it had pushed the Fermi level back.", "The remaining notes are on the crystal's structure and ground state.", "The crystal lies 79 meV per atom above another structure of this formula, a measured one (COD 9008602) in space group Fm-3m."], "on_the_method": {"known_error": "Twenty donors' levels were 0.15 eV from measured ones on average, but the seven deeper than 0.1 eV were 0.4 off and the worst 1.4; formation energies were 0.5 eV off for Schottky and Frenkel pairs, nearly all in halides, and a like calculation of neutral oxygen vacancies was 0.8 eV off."}}, "run_times": {"this_property": ["Our DFT code, r²SCAN single point, 2 runs (4 atoms): 4 s (75 k-points) and 5 s (320 k-points) on 4 vCPUs (AMD EPYC).", "Our DFT code, r²SCAN single point with band energies, 3 runs (4 atoms): from 5 s (75 k-points, bands at 19 k-points) to 7 s (144 k-points, bands at 4 k-points) on 4 vCPUs, summing to 19 s.", "Our DFT code, HSE06 single point with band energies (4 atoms, 75 k-points, bands at 1 k-point): 20 s on 16 vCPUs (Intel Xeon).", "Our DFT code, r²SCAN DFPT Γ-point phonons, permittivity and Born charges with their ground state (4 atoms, 144 k-points, 405-point k-mesh for the density and further k-points of its own for the field's response): 99 s on 4 vCPUs (Intel Xeon).", "pydefect, finite-size charge corrections, 11 runs: 2 to 3 s each on 4 vCPUs, summing to 24 s.", "Its runs, timed or not, include those on the perfect crystal, and any on an element, but not those behind its hull of competing phases."]}}